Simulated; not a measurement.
{"formula": "TaNb2W5", "space_group": "I4/mmm", "property": "plasma frequency and Fermi velocity", "method": {"name": "r²SCAN", "program": "The DFT code and BoltzTraP2 26.3.1", "known_error": "In our tests on 28 metals, its plasma frequencies missed the measured ones by 13% in the median and were mostly too high, most of all in the magnets Fe and FeSn, at 1.7 and 2.6 times the measured."}, "notes": ["BoltzTraP2 interpolated the bands from 2326 irreducible k-points. The sums over the Fermi surface are at 300 K, without spin–orbit coupling. The plasma frequency is Drude's, unscreened. All electrons are taken to have one mean free path λ, which isn't calculated. Correlations that make electrons heavier are left out."], "structure": {"cell": {"a": 4.541, "c": 12.842}, "sites": [["Ta", "2a", 0, 0, 0], ["Nb", "4e", 0, 0, 0.2493], ["W", "2b", 0, 0, 0.5], ["W", "8g", 0, 0.5, 0.1237]], "relaxed_in": "r²SCAN", "starting_structure": "a calculated one from the Alexandria database"}, "values": {"plasma_frequency_eV": 7.12, "rms_fermi_velocity_1e5_m_per_s": 8.56, "resistivity_times_mean_free_path_1e-16_ohm_m2": 8.9, "lowest_plasma_frequency_eV": 6.55, "highest_plasma_frequency_eV": 7.38, "resistivity_times_mean_free_path_along_best_axis_1e-16_ohm_m2": 8.34, "resistivity_times_mean_free_path_along_worst_axis_1e-16_ohm_m2": 10.3}, "ground_state": {"method": "r²SCAN", "program": "dft", "energy_above_hull_meV_per_atom": 18, "magnetic_order": "none"}, "notes_on_the_results": {"notes": ["The plasma frequency is 7.38 eV in the ab plane and 6.55 along c, with a root mean square of 7.12. On their own k-mesh, these sums have 0.44 states per eV and atom at the Fermi level.", "The resistivity times λ is 8.34 × 10⁻¹⁶ Ω m² in the ab plane and 10.3 along c, with a harmonic mean of 8.90."]}, "run_times": {"this_property": ["r²SCAN single point with band energies, 2 runs (8 atoms, 400 k-points): 16 s (bands at 153 k-points) and 17 s (bands at 65 k-points) on 4 vCPUs (AMD EPYC).", "r²SCAN single point with band energies, 8 runs (8 atoms, 400 k-points): from 10 s (bands at 338 k-points) to 18 s (bands at 1,163 k-points) on 16 vCPUs (AMD EPYC), summing to 1.8 min.", "BoltzTraP2, band interpolation and Boltzmann transport, 5 runs (8 atoms): from 28 s (10 bands, 338 irreducible k-points) to 69 s (10 bands, 2,326 irreducible k-points) on 4 vCPUs (AMD EPYC), summing to 3.3 min.", "Together these used 44 vCPU-minutes."]}}